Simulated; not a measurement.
{"formula": "Gd2HfO5", "space_group": "Cmcm", "property": "electric field gradients and quadrupole couplings", "method": {"name": "r²SCAN", "program": "dft", "known_error": "In our tests on 74 crystals, none a known magnet or with a U, 83 quadrupole couplings lay typically 10% from the measured ones, but small ones can be far off, and in four salts with nearly degenerate d orbitals Fe's Mössbauer splittings were mostly 1.6 to 3 times too large."}, "notes": ["The gradients are for atoms at rest. Vzz is the tensor's principal value of largest size. A coupling is the size of eQVzz/h, for the isotope's tabulated quadrupole moment Q (Stone, IAEA, INDC(NDS)-0833, 2021). A site's number counts its element's sites in the structure's order.", "Spin–orbit coupling is left out, which can move the gradients at and beside Gd and Hf. In our tests it moved some heavy elements' by next to nothing, and Bi's in Bi₂Se₃ by over half.", "The gradient at Gd is less sure than the known error says: in our tests on three metals, Gd's was 0.4 to 1.6 times the measured one.", "The gradients are those of the magnetic state, whose order, uneven filling of the orbitals or slight distortion can give a site a gradient or an asymmetry that the structure's symmetry forbids. Where it makes a site's atoms differ, the largest is given. An NQR line leaves out the hyperfine field of that order, which would split it.", "The remaining notes are on the crystal's structure and ground state.", "The gap in r²SCAN is typically 20 to 30% too narrow, by our tests.", "r²SCAN can choose the wrong magnetic order, or give one to a crystal that really has none."], "caution": "Some of these results are doubtful; see the notes after them.", "values": {"sites": {"Gd": {"Vzz_1e21_V_per_m2": 13.1, "asymmetry": 0.65, "isotope": "155Gd", "quadrupole_coupling_size_MHz": 404, "highest_NQR_line_MHz": 216}, "Hf": {"Vzz_1e21_V_per_m2": -19.8, "asymmetry": 0.99, "isotope": "177Hf", "quadrupole_coupling_size_MHz": 1616, "highest_NQR_line_MHz": 309}, "O1": {"Vzz_1e21_V_per_m2": -1.74, "asymmetry": 0.82, "Vzz_axis": "along c", "isotope": "17O", "quadrupole_coupling_size_MHz": 1.07, "highest_NQR_line_MHz": 0.293}, "O2": {"Vzz_1e21_V_per_m2": 2.02, "asymmetry": 0.51, "Vzz_axis": "along a", "isotope": "17O", "quadrupole_coupling_size_MHz": 1.25, "highest_NQR_line_MHz": 0.358}, "O3": {"Vzz_1e21_V_per_m2": 1.34, "asymmetry": 0.88, "Vzz_axis": "at 68° to its shortest bond (to Hf)", "isotope": "17O", "quadrupole_coupling_size_MHz": 0.83, "highest_NQR_line_MHz": 0.224}}}, "structure": {"cell": {"a": 4.117, "b": 11.399, "c": 10.923}, "sites": [["Gd", "8f", 0, 0.1392, 0.0676], ["Hf", "4c", 0, 0.8252, 0.25], ["O", "4c", 0, 0.2706, 0.25], ["O", "8f", 0, 0.0491, 0.6195], ["O", "8f", 0, 0.2881, 0.5902]], "relaxed_in": "r²SCAN", "starting_structure": "a calculated one from the Materials Project"}, "ground_state": {"method": "r²SCAN", "program": "dft", "energy_above_hull_meV_per_atom": 55, "magnetic_order": "antiferromagnetic"}, "notes_on_the_results": {"notes": ["By Löwdin's projections, O1's p orbital along the axis of Vzz holds 1.69 electrons, and the two across it 1.67 each on average; O2's p orbital along the axis of Vzz holds 1.67 electrons, and the two across it 1.66 each on average; O3's p orbital along the axis of Vzz holds 1.66 electrons, and the two across it 1.67 each on average. These counts move charge from anions to cations, so they compare only between sites with like neighbours, and to about 0.03 electron. So small an imbalance says little about the gradient.", "Where the asymmetry is near 1, Vzz's sign and axis say little.", "The remaining notes are on the crystal's structure and ground state.", "Another structure of this formula, one from the Materials Project in space group Pnma, lies 6 meV per atom below the crystal."]}, "run_times": {"this_property": ["r²SCAN single point with electric field gradients (16 atoms, 180 k-points, spin-polarised): 53 s on 16 vCPUs (AMD EPYC).", "r²SCAN single point (16 atoms, 180 k-points, spin-polarised): 72 s on 16 vCPUs (Intel Xeon).", "Together these used 33 vCPU-minutes."]}}